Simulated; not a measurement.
{"series": "Loss of OMe2 from MF3(OMe2) as a neutral molecule, in the gas", "what_changes": "the central atom, M", "about": "These values are gathered from the members' own records, and the series may have further members that aren't given here. A pair of members is compared in the methods that have both. The methods disagree on it if two put it in opposite orders, each by more than any stated margin, and it's otherwise too close to tell if one is within that margin. Signs are counted likewise. A percentage is null where the mean size is within the margin. Agreement between methods doesn't show that they're right.", "quantities": [{"quantity": "the reaction's enthalpy at 298 K, in kJ/mol", "methods_and_checks": ["Single points, in Gaussian bases, on PBE0-D3(BJ) structures, with shared vibrational and spin–orbit terms. CCSD(T) is in a triple-zeta basis, with MP2's correction to quadruple zeta. A member may never have been made. The check that follows covers only the members that are marked as within it. On 25 measured binding enthalpies of neutral ligands (mostly CO on transition metals, and amines and ethers on group 13), ωB97M-V is off by a mean of 13 kJ/mol (12%), and misses the marks that were set beforehand."], "members": [{"member": "BF3(OMe2)", "note": "It's within the check.", "ωB97M-V": 60.6, "PBE0-D3(BJ)": 53.8, "r²SCAN-D4": 60.5, "ωB97M(2)": 59.7, "CCSD(T)": 60.6}, {"member": "AlF3(OMe2)", "note": "It's within the check.", "ωB97M-V": 148.1, "PBE0-D3(BJ)": 143.4, "r²SCAN-D4": 149.3, "ωB97M(2)": 146.9, "CCSD(T)": 148.8}, {"member": "GaF3(OMe2)", "note": "It's within the check.", "ωB97M-V": 124.7, "PBE0-D3(BJ)": 117.6, "r²SCAN-D4": 125.9, "ωB97M(2)": 126.1, "CCSD(T)": 130.5}, {"member": "InF3(OMe2)", "note": "It's within the check.", "ωB97M-V": 113.7, "PBE0-D3(BJ)": 106.4, "r²SCAN-D4": 112.2, "ωB97M(2)": 115.7, "CCSD(T)": 117.8}], "agreement": {"margin": 4.0, "all methods": {"on_each_member's_sign": {"agree": 4, "disagree": 0}, "on_each_pair's_order": {"agree": 6, "disagree": 0}}, "PBE0-D3(BJ) against ωB97M-V": {"on_each_member's_sign": {"agree": 4, "disagree": 0}, "on_each_pair's_order": {"agree": 6, "disagree": 0}, "mean_difference": -6.47, "mean_absolute_difference_as_percent_of_the_mean_size": 5.8, "mean_absolute_difference_in_changes_between_members_as_percent_of_their_mean_size": 3.0}, "r²SCAN-D4 against ωB97M-V": {"on_each_member's_sign": {"agree": 4, "disagree": 0}, "on_each_pair's_order": {"agree": 6, "disagree": 0}, "mean_difference": 0.2, "mean_absolute_difference_as_percent_of_the_mean_size": 0.9, "mean_absolute_difference_in_changes_between_members_as_percent_of_their_mean_size": 3.4}, "ωB97M(2) against ωB97M-V": {"on_each_member's_sign": {"agree": 4, "disagree": 0}, "on_each_pair's_order": {"agree": 6, "disagree": 0}, "mean_difference": 0.325, "mean_absolute_difference_as_percent_of_the_mean_size": 1.2, "mean_absolute_difference_in_changes_between_members_as_percent_of_their_mean_size": 4.4}, "CCSD(T) against ωB97M-V": {"on_each_member's_sign": {"agree": 4, "disagree": 0}, "on_each_pair's_order": {"agree": 6, "disagree": 0}, "mean_difference": 2.65, "mean_absolute_difference_as_percent_of_the_mean_size": 2.4, "mean_absolute_difference_in_changes_between_members_as_percent_of_their_mean_size": 7.6}}}, {"quantity": "the length of the bond that breaks, in Å", "methods_and_checks": ["Relaxed in PBE0-D3(BJ), in the DFT code. On 33 measured gas-phase bond lengths, PBE0-D3(BJ) is off by a mean of 0.009 Å (0.5%), and passes the marks that were set beforehand."], "members": [{"member": "BF3(OMe2)", "PBE0-D3(BJ)": 1.678}, {"member": "AlF3(OMe2)", "PBE0-D3(BJ)": 1.898}, {"member": "GaF3(OMe2)", "PBE0-D3(BJ)": 1.998}, {"member": "InF3(OMe2)", "PBE0-D3(BJ)": 2.218}]}]}